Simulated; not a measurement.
{"formula": "Sn4SiTe6", "space_group": "Cc", "property": "Mössbauer parameters", "of": {"nucleus": "119Sn"}, "method": {"name": "r²SCAN+rVV10", "program": "dft", "known_error": "In our tests its isomer shifts missed 27 measured ones by 0.12 mm/s on average, and its splittings were typically a quarter off, and too large for tin(II)."}, "notes": ["The parameters are for atoms at rest. Velocities are for the γ ray of 23.87 keV. The splitting has the sign of eQVzz, for the excited level's tabulated quadrupole moment Q of −132 mb (Stone, IAEA, INDC(NDS)-0833, 2021). A site's number counts its element's sites in the structure's order.", "The isomer shift is against CaSnO₃ or SnO₂, from the density at the nucleus by a straight line that is fitted to the measured shifts of 27 sites. How well it ranks similar crystals hasn't been tested.", "Spin–orbit coupling is left out, which can move the gradients at and beside Sn and Te. In our tests it moved some heavy elements' by next to nothing, and Bi's in Bi₂Se₃ by over half.", "Where the asymmetry is near 1, the signs and Vzz's axis say little.", "The remaining notes are on the crystal's structure and ground state.", "Without spin–orbit coupling, a narrow gap in r²SCAN+rVV10 of a compound of Sb, Te, Hg or Tl can be too wide as well as too narrow.", "With spin–orbit coupling a gap in r²SCAN+rVV10 is usually too narrow, so it needn't be nearer the real one than the gap without."], "caution": "The crystal's structure or ground state is in some doubt; see the notes after the results.", "structure": {"cell": {"a": 18.195, "b": 7.406, "c": 13.679, "beta": 120.86}, "sites": [["Sn", "4a", 0, 0.1056, 0], ["Sn", "4a", 0.0014, 0.3537, 0.2703], ["Sn", "4a", 0.179, 0.1315, 0.7968], ["Sn", "4a", 0.322, 0.287, 0.2002], ["Si", "4a", 0.2514, 0.2435, 0.5826], ["Te", "4a", 0.0212, 0.2454, 0.8137], ["Te", "4a", 0.0916, 0.2422, 0.5199], ["Te", "4a", 0.1445, 0.2491, 0.2073], ["Te", "4a", 0.2779, 0.5111, 0.4974], ["Te", "4a", 0.3149, 0.0116, 0.0304], ["Te", "4a", 0.343, 0.2648, 0.7957]], "relaxed_in": "r²SCAN+rVV10", "starting_structure": "a calculated one from the Alexandria database"}, "values": {"sites": {"Sn1": {"isomer_shift_mm_per_s": 3.26, "quadrupole_splitting_mm_per_s": 1.01, "Vzz_1e21_V_per_m2": -10.9, "asymmetry": 0.84, "Vzz_axis": "at 23° to its shortest bond (to Te)"}, "Sn2": {"isomer_shift_mm_per_s": 3.52, "quadrupole_splitting_mm_per_s": -0.25, "Vzz_1e21_V_per_m2": 2.89, "asymmetry": 0.55, "Vzz_axis": "at 70° to its shortest bond (to Te)"}, "Sn3": {"isomer_shift_mm_per_s": 3.49, "quadrupole_splitting_mm_per_s": 0.25, "Vzz_1e21_V_per_m2": -2.76, "asymmetry": 0.83, "Vzz_axis": "at 66° to its shortest bond (to Te)"}, "Sn4": {"isomer_shift_mm_per_s": 3.38, "quadrupole_splitting_mm_per_s": 1.02, "Vzz_1e21_V_per_m2": -12.0, "asymmetry": 0.36, "Vzz_axis": "towards a neighbouring Te"}}, "mean_isomer_shift_mm_per_s": 3.41}, "ground_state": {"method": "r²SCAN+rVV10", "program": "dft", "energy_above_hull_meV_per_atom": 125, "magnetic_order": "none"}, "notes_on_the_results": {"notes": ["By Löwdin's projections, Sn1's valence shell holds 1.84 s and 1.99 p electrons, of which the p orbital along the axis of Vzz holds 0.76 electrons, and the two across it 0.62 each on average; Sn2's valence shell holds 1.90 s and 1.91 p electrons, of which the p orbital along the axis of Vzz holds 0.62 electrons, and the two across it 0.65 each on average; Sn4's valence shell holds 1.87 s and 1.97 p electrons, of which the p orbital along the axis of Vzz holds 0.71 electrons, and the two across it 0.63 each on average. These counts move charge from anions to cations, so they compare only between sites with like neighbours, and to about 0.03 electron. In our tests an imbalance of under 0.2 electron followed the gradient poorly. In a few test crystals an s electron was worth about +3.6 mm/s of shift, and a p electron −0.4.", "The remaining notes are on the crystal's structure and ground state.", "The crystal's relaxation moved far from the starting structure.", "The ground state's band edges weren't searched for again with spin–orbit coupling, so its gap with that may be too wide."]}, "run_times": {"this_property": ["r²SCAN+rVV10 single point with electric field gradients (22 atoms, 60 k-points): 53 s on 16 vCPUs (Intel Xeon).", "r²SCAN+rVV10 single point (22 atoms, 60 k-points): 1.8 min on 16 vCPUs (Intel Xeon).", "Together these used 43 vCPU-minutes."]}}